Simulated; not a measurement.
{"formula": "SrMgPt2In", "space_group": "I-4m2", "property": "electric field gradients and quadrupole couplings", "method": {"name": "r²SCAN", "program": "dft", "known_error": "These runs use's own PAW data, which differ from the ground state's."}, "notes": ["The gradients are for atoms at rest. Vzz is the tensor's principal value of largest size. A coupling is the size of eQVzz/h, for the isotope's tabulated quadrupole moment Q (Stone, IAEA, INDC(NDS)-0833, 2021).", "Spin–orbit coupling is left out, which can move the gradients at and beside Pt and In. In our tests it moved some heavy elements' by next to nothing, and Bi's in Bi₂Se₃ by over half.", "We haven't compared a gradient at Pt with measurement, so the known error doesn't cover it."], "caution": "Some of these results are doubtful; see the notes after them.", "values": {"sites": {"Sr": {"Vzz_1e21_V_per_m2": 6.85, "asymmetry": 0.0, "isotope": "87Sr", "quadrupole_coupling_size_MHz": 50.5, "highest_NQR_line_MHz": 8.42}, "Mg": {"Vzz_1e21_V_per_m2": 0.33, "asymmetry": 0.0, "isotope": "25Mg", "quadrupole_coupling_size_MHz": 1.61, "highest_NQR_line_MHz": 0.483}, "Pt": {"Vzz_1e21_V_per_m2": -20.7, "asymmetry": 0.55, "Vzz_axis": "along c (towards a neighbouring Pt)"}, "In": {"Vzz_1e21_V_per_m2": 1.71, "asymmetry": 0.0, "isotope": "115In", "quadrupole_coupling_size_MHz": 32.0, "highest_NQR_line_MHz": 5.33}}}, "structure": {"cell": {"a": 4.321, "c": 11.927}, "sites": [["Sr", "2a", 0, 0, 0], ["Mg", "2c", 0, 0.5, 0.25], ["Pt", "4e", 0, 0, 0.3896], ["In", "2d", 0, 0.5, 0.75]], "relaxed_in": "r²SCAN", "starting_structure": "a calculated one from the Alexandria database"}, "ground_state": {"method": "r²SCAN", "program": "dft", "energy_above_hull_meV_per_atom": 34, "magnetic_order": "none"}, "notes_on_the_results": {"notes": ["By Löwdin's projections in the DFT code, Pt's d orbitals hold 9.22 electrons, and dxy + dx²−y² − (dxz + dyz)/2 − dz² is +0.10, with z along the axis of Vzz. These counts move charge from anions to cations, so they compare only between sites with like neighbours, and to about 0.03 electron. A positive imbalance makes Vzz more positive, but uneven p orbitals, which aren't counted, often outweigh it.", "The gradient at Pt is what is left of large parts that cancel.", "At Sr, Mg and In, a coarser mesh of k-points may change the gradient by up to a quarter, or by 0.04 × 10²¹ V/m² where it is small."]}, "run_times": {"this_property": ["r²SCAN single point with electric field gradients (5 atoms, 4,000 k-points): 56 s on 4 vCPUs (Intel Xeon).", "r²SCAN single point with electric field gradients on a coarser k-mesh as a check (5 atoms, 1,728 k-points): 46 s on 4 vCPUs (Intel Xeon).", "r²SCAN single point (5 atoms, 864 k-points): 18 s on 4 vCPUs (AMD EPYC).", "Together these used 8.0 vCPU-minutes."]}}